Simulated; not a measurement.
{"formula": "LaAg8Sn3", "space_group": "P3m1", "property": "plasma frequency and Fermi velocity", "method": {"name": "r²SCAN", "program": "The DFT code and BoltzTraP2 26.3.1", "known_error": "In our tests on 28 metals, its plasma frequencies missed the measured ones by 13% in the median and were mostly too high, most of all in the magnets Fe and FeSn, at 1.7 and 2.6 times the measured."}, "notes": ["BoltzTraP2 interpolated the bands from 712 irreducible k-points. The sums over the Fermi surface are at 300 K, without spin–orbit coupling. The plasma frequency is Drude's, unscreened. All electrons are taken to have one mean free path λ, which isn't calculated. Correlations that make electrons heavier are left out."], "values": {"plasma_frequency_eV": 3.46, "rms_fermi_velocity_1e5_m_per_s": 5.35, "resistivity_times_mean_free_path_1e-16_ohm_m2": 23.8, "lowest_plasma_frequency_eV": 3.14, "highest_plasma_frequency_eV": 3.61, "resistivity_times_mean_free_path_along_best_axis_1e-16_ohm_m2": 22.2, "resistivity_times_mean_free_path_along_worst_axis_1e-16_ohm_m2": 27.9}, "structure": {"cell": {"a": 5.615, "c": 9.242}, "sites": [["La", "1a", 0, 0, 0], ["Ag", "1b", "1/3", "2/3", 0.0677], ["Ag", "1b", "1/3", "2/3", 0.5654], ["Ag", "3d", 0.1645, 0.8355, 0.3217], ["Ag", "3d", 0.5019, 0.4981, 0.8113], ["Sn", "1a", 0, 0, 0.618], ["Sn", "1c", "2/3", "1/3", 0.1422], ["Sn", "1c", "2/3", "1/3", 0.5185]], "relaxed_in": "r²SCAN", "starting_structure": "a calculated one from the Alexandria database"}, "ground_state": {"method": "r²SCAN", "program": "dft", "energy_above_hull_meV_per_atom": 149, "magnetic_order": "none"}, "notes_on_the_results": {"notes": ["The plasma frequency is 3.61 eV in the ab plane and 3.14 along c, with a root mean square of 3.46. On their own k-mesh, these sums have 0.34 states per eV and atom at the Fermi level.", "The resistivity times λ is 22.2 × 10⁻¹⁶ Ω m² in the ab plane and 27.9 along c, with a harmonic mean of 23.8."]}, "run_times": {"this_property": ["r²SCAN single point with band energies, 7 runs (12 atoms, 240 k-points): from 20 s (bands at 44 k-points) to 1.7 min (bands at 712 k-points) on 16 vCPUs, summing to 5.2 min.", "BoltzTraP2, band interpolation and Boltzmann transport, 4 runs (12 atoms, 6 bands): from 5 s (44 irreducible k-points) to 12 s (712 irreducible k-points) on 4 vCPUs (Intel Xeon), summing to 31 s.", "Together these used 85 vCPU-minutes."]}}